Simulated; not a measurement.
{"formula": "MnSc3Hf3N8", "space_group": "R-3m", "property": "altermagnetism and spin splitting", "method": {"name": "r²SCAN", "program": "dft", "known_error": "Its classing of a given order agreed with a second analysis for all 137 antiferromagnets in our tests, so it is as sure as the calculated order and structure."}, "notes": ["These values belong to the calculated collinear order, which may well not be the real one, and another order would have others.", "The values leave out spin–orbit coupling.", "The remaining notes are on the crystal's structure and ground state.", "r²SCAN can give a metal moments that are too large, or that the real one lacks, and can choose the wrong order."], "caution": "The crystal's structure or ground state is in some doubt; see the notes after the results.", "structure": {"cell": {"a": 6.271, "c": 15.449}, "sites": [["Mn", "3a", 0, 0, 0], ["Sc", "9d", 0.5, 0, 0.5], ["Hf", "9e", 0.5, 0, 0], ["N", "6c", 0, 0, 0.2513], ["N", "18h", 0.1565, 0.8435, 0.0758]], "relaxed_in": "r²SCAN", "starting_structure": "a calculated one from the Alexandria database"}, "values": {"is_altermagnet": false, "largest_spin_moment_within_a_sphere_μB": 2.65}, "ground_state": {"method": "r²SCAN", "program": "dft", "energy_above_hull_meV_per_atom": 49, "magnetic_order": "antiferromagnetic", "kind_of_order_is_decided_in_this_method": false}, "notes_on_the_results": {"notes": ["In the calculated order, spins are opposed in 2/3 of the Mn–Mn pairs at 6.27 Å and in 1/3 at 6.30 Å. The real crystal's pattern can be another.", "It isn't an altermagnet, since a translation takes one spin's atoms to the other's, which makes the two spins' bands the same at every k-point. None of the orders that were searched is one.", "The remaining notes are on the crystal's structure and ground state.", "The magnetic order is undecided, since the lowest states are too close to rank with confidence."]}}